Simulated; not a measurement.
{"material": "amorphous As₂₉Ge₁₉Si₁₁Se₄₁", "nominal_atomic_percent": {"As": 29.0, "Ge": 19.0, "Se": 41.0, "Si": 11.0}, "how_its_cells_were_made": "A learned potential (a NEP) cooled 6 melts of about 100 atoms (starting temperature 1200 K) at 0.7 K/ps, under 0.3 GPa, and another, PET-MAD, annealed them. VASP, in r²SCAN+rVV10 without spin, then relaxed each glass's atoms and volume at 0 K. The melts were cooled under a load, which was chosen to bring six trial glasses near their measured densities. So fast a quench leaves more disorder than a real glass has, and the composition may really crystallise or unmix.", "cell": "Number 2 of 6. One cell's values scatter about the glass's.", "atoms_in_the_cell": {"As": 30, "Ge": 19, "Se": 42, "Si": 11}, "structure": {"method": "A learned potential's quench, last relaxed in r²SCAN+rVV10 by our DFT code.", "cubic_cell_side_angstrom": 14.245, "positions_angstrom": {"As": [[11.45, 5.03, 5.71], [7.61, 6.55, 11.77], [6.93, 1.72, 4.62], [1.67, 4.94, 5.39], [4.64, 12.09, 1.54], [8.04, 3.97, 4.64], [8.5, 1.05, 6.41], [8.51, 8.11, 10.14], [11.89, 7.91, 8.4], [4.86, 11.17, 13.37], [6.47, 7.74, 4.01], [5.08, 13.51, 12.63], [8.81, 5.02, 8.43], [12.47, 5.03, 3.39], [13.09, 9.75, 1.43], [2.16, 3.31, 7.16], [8.58, 3.49, 12.2], [11.94, 8.57, 3.23], [9.58, 11.88, 5.65], [4.12, 0.07, 0.54], [10.02, 2.97, 3.51], [7.2, 6.03, 0.72], [9.53, 2.9, 1.1], [7.34, 4.5, 10.32], [0.61, 7.15, 5.89], [9.58, 5.48, 0.9], [7.28, 7.02, 8.25], [2.52, 11.49, 10.6], [2.53, 10.56, 12.9], [9.11, 0.72, 4.04]], "Ge": [[12.66, 12.37, 13.34], [3.17, 9.54, 3.84], [13.83, 7.04, 3.58], [6.74, 5.39, 3.06], [10.33, 13.57, 13.12], [6.7, 9.97, 11.62], [2.57, 7.44, 8.3], [1.12, 0.43, 3.36], [0.14, 3.64, 3.89], [4.12, 5.3, 11.5], [4.89, 6.54, 9.31], [1.87, 13.81, 13.69], [13.93, 13.41, 1.41], [8.36, 12.68, 10.27], [0.36, 6.57, 14.12], [6.73, 3.87, 13.84], [1.7, 5.11, 8.75], [11.92, 14.11, 9.53], [9.51, 1.27, 11.67]], "Se": [[1.57, 2.87, 2.12], [3.78, 6.93, 13.27], [10.42, 12.31, 9.08], [6.51, 11.43, 9.61], [1.38, 1.91, 13.05], [13.59, 4.55, 8.49], [9.33, 13.79, 1.07], [11.22, 2.03, 10.18], [9.82, 6.78, 5.36], [13.06, 10.38, 11.9], [12.36, 9.73, 5.41], [13.86, 1.62, 4.91], [1.44, 6.97, 2.15], [3.42, 0.35, 4.2], [7.54, 13.07, 6.26], [7.19, 2.21, 1.16], [13.7, 13.81, 11.13], [4.81, 8.84, 10.27], [2.51, 11.22, 2.07], [2.04, 4.25, 10.93], [8.67, 11.93, 12.48], [13.87, 11.11, 8.36], [12.4, 7.68, 0.43], [4.53, 4.47, 3.02], [3.01, 13.78, 11.3], [4.84, 7.18, 5.71], [1.33, 8.09, 10.44], [13.1, 4.5, 0.09], [0.71, 12.29, 5.11], [9.0, 10.98, 3.45], [11.02, 10.61, 0.45], [12.57, 1.19, 1.02], [5.07, 8.71, 2.37], [12.33, 12.64, 3.24], [7.69, 0.68, 10.25], [4.57, 3.72, 6.84], [13.07, 0.43, 7.54], [11.45, 5.93, 11.41], [8.84, 9.9, 6.85], [2.52, 13.67, 7.72], [4.73, 3.33, 12.77], [4.37, 11.13, 5.54]], "Si": [[14.22, 2.6, 0.41], [4.05, 5.13, 5.11], [12.98, 6.23, 7.09], [0.1, 11.66, 10.54], [3.1, 8.52, 11.8], [10.26, 6.61, 9.55], [2.94, 12.83, 5.57], [9.61, 5.53, 12.72], [0.39, 12.99, 7.29], [10.46, 12.12, 2.12], [10.71, 8.6, 6.48]]}}, "density": {"method": "The volume that VASP's r²SCAN+rVV10 gave after the learned potential's quench.", "known_error": "It was about 4% under the measured density in 32 chalcogenide glasses and films.", "g_per_cm3": 4.17}, "thermal_conductivity": {"method": "Calculated by the harmonic theory of Allen and Feldman, in r²SCAN+rVV10 without spin, by our plane-wave PAW DFT code. That relaxed the cell's atoms again at its volume, to 0.003 eV/Å, and found its force constants by perturbation theory, at 300 eV and Γ. They were interpolated to 4×4×4 wavevectors, with the long-ranged forces of the Born charges. A mode's diffusivity sums its couplings to the others by the heat flux, and we gave that sum's delta function a Gaussian's standard deviation of 0.46 meV, which is four spacings of the lower half of the modes. The modes have Bose–Einstein statistics, and the structure is frozen at every temperature. Anharmonicity, the long free paths of sound waves, any electrons' heat and a film's interfaces are left out.", "known_error": "It usually reads low, and it failed its check on changes. For about 35 chalcogenide glasses and films at room temperature, it gave a median of about 0.75 of the measured value, and 0.6 to 1.15 for eight in ten. Most bulk selenides read about 0.7, as did Ge₂Sb₂Te₅, the best-measured film, while one laboratory's films and two Te-rich glasses mostly read high. It followed the changes among bulk Ge–Ga–Se glasses, but among like tellurides it did worse than assuming none. Other temperatures are unchecked, and many such glasses soften or crystallise below 600 K.", "at_300_k_w_per_m_k": 0.15, "along_x_y_and_z_at_300_k_w_per_m_k": [0.123, 0.161, 0.166], "by_temperature_w_per_m_k": {"100 K": 0.134, "150 K": 0.143, "200 K": 0.147, "250 K": 0.149, "300 K": 0.15, "400 K": 0.151, "500 K": 0.152, "600 K": 0.152}}, "dielectric_response": {"method": "Perturbation theory in r²SCAN+rVV10 by our DFT code, on one shifted k-point, with the ions' part from the harmonic modes at Γ. One soft mode can dominate that part in a cell.", "known_error": "These weren't checked against measurements, and defect levels in a quenched cell's gap can inflate them. In 99 chalcogenide cells the electronic constant was a median 6% above that of a method in VASP, and the static one 9%.", "electronic_dielectric_constant": 8.46, "static_dielectric_constant": 12.6, "mean_born_charges_e": {"As": 0.11, "Ge": 1.99, "Se": -1.52, "Si": 2.07}}, "run_times": ["r²SCAN+rVV10 relaxation, perturbation theory with a field and Allen–Feldman sums in our DFT code (102 atoms): 748 s on 16 vCPUs (AMD EPYC)."]}